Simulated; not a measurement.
{"formula": "SrYGa", "space_group": "Pnma", "property": "effective masses", "method": {"name": "r²SCAN without spin–orbit coupling or phonons, as the bare bands' conductivity masses, averaged over each edge's carriers at 300 K", "program": "The DFT code and BoltzTraP2 26.3.1"}, "notes": ["A carrier's mass is the harmonic mean over directions.", "The distance to the next band is the least at one k-point, among the states within 0.1 eV of the edge.", "Coordinates of k are in the reciprocal axes of the conventional cell.", "The remaining notes are on the crystal's structure and ground state.", "In an intermetallic compound, boride, carbide or silicide of a transition metal, the gap in r²SCAN can be too wide as well as too narrow."], "caution": "Some of these results are doubtful; see the notes after them.", "structure": {"cell": {"a": 8.365, "b": 5.102, "c": 8.621}, "sites": [["Sr", "4c", 0.0231, 0.25, 0.1761], ["Y", "4c", 0.1483, 0.25, 0.5859], ["Ga", "4c", 0.294, 0.25, 0.9035]], "relaxed_in": "r²SCAN", "starting_structure": "a calculated one from the Alexandria database"}, "values": {"electron_mass_mₑ": 0.32, "electron_masses_by_direction_mₑ": {"along b": 0.17, "along c": 0.52, "along a": 0.71}, "electron_density_of_states_mass_mₑ": 0.5, "effective_density_of_conduction_states_at_300_K_per_cm3": 8.8e+18, "conduction_bottom_at": "near k = (0.08, 0, 0)", "distance_to_the_next_conduction_band_eV": 0.25, "hole_mass_mₑ": 0.46, "hole_masses_by_direction_mₑ": {"along b": 0.19, "along c": 1.1, "along a": 2.2}, "hole_density_of_states_mass_mₑ": 0.76, "effective_density_of_valence_states_at_300_K_per_cm3": 1.7e+19, "valence_top_at": "near k = (0.08, 0, 0)", "distance_to_the_next_valence_band_eV": 0.14}, "ground_state": {"method": "r²SCAN", "program": "dft", "energy_above_hull_meV_per_atom": 72, "magnetic_order": "none"}, "notes_on_the_results": {"notes": ["The gap of these bands, 0.14 eV, is well under HSE06's with spin–orbit coupling, 0.29, so a light band's mass is probably too light."], "on_the_method": {"known_error": "These bands' gap is far from HSE06's, which our tests don't cover, and a light band's mass can then be off by a factor of two or more."}}, "run_times": {"this_property": ["r²SCAN single point with band energies, 2 runs (12 atoms, 60 k-points): 12 s (bands at 1 k-point) and 34 s (bands at 36 k-points) on 4 vCPUs (Intel Xeon).", "r²SCAN single point with band energies, 5 runs (12 atoms, 60 k-points): from 21 s (bands at 257 k-points) to 26 s (bands at 200 k-points) on 16 vCPUs (Intel Xeon), summing to 1.9 min.", "BoltzTraP2, band interpolation and Boltzmann transport (12 atoms, 8 bands, 717 irreducible k-points): 13 s on 4 vCPUs (Intel Xeon).", "Together these used 35 vCPU-minutes."]}}